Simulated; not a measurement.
{"formula": "Sn3(P2O7)2", "space_group": "P-1", "property": "refractive index and optical absorption", "method": {"name": "r²SCAN+rVV10 by independent particles, moved to HSE06's gap, without excitons, local fields, phonons or spin–orbit coupling", "program": "dft", "known_error": "In our tests on 54 crystals with direct gaps over 1.2 eV, it missed the refractive index measured below the gap by 3% on average, while Abbe numbers were about a quarter too high, and absorption near the edge was often only half the measured."}, "notes": ["The remaining notes are on the crystal's structure and ground state.", "The gap in r²SCAN+rVV10 is typically 20 to 30% too narrow, by our tests."], "caution": "The crystal's structure or ground state is in some doubt; see the notes after the results.", "values": {"refractive_index_at_long_wavelengths": 1.69, "electronic_permittivity": 2.86, "refractive_index_at_589_nm": 1.72, "refractive_index_at_589_nm_by_polarisation": {"at 19° from b": 1.68, "at 12° from c": 1.73, "at 9° from a": 1.74}, "birefringence_at_long_wavelengths": 0.054, "birefringence_at_589_nm": 0.061, "abbe_number": 38, "onset_of_direct_absorption_at_1_per_μm_eV": 4.84, "onset_above_band_gap_eV": 0.28, "onset_of_direct_absorption_at_10_per_μm_eV": 5.66, "direct_absorption_at_589_nm_per_μm": 0, "efficiency_of_an_ideal_solar_cell_0.5_μm_thick_by_direct_absorption_percent": 0.0}, "structure": {"cell": {"a": 5.483, "b": 6.984, "c": 9.006, "alpha": 90.8, "beta": 83.35, "gamma": 68.28}, "sites": [["Sn", "1a", 0, 0, 0], ["Sn", "2i", 0.1545, 0.6077, 0.3292], ["P", "2i", 0.2354, 0.6446, 0.7178], ["P", "2i", 0.3462, 0.3079, 0.9602], ["O", "2i", -0.0742, 0.4198, 0.386], ["O", "2i", 0.0681, 0.852, 0.7987], ["O", "2i", 0.1938, 0.1801, 0.9073], ["O", "2i", 0.3218, 0.4731, 0.8357], ["O", "2i", 0.2343, 0.4181, 0.1101], ["O", "2i", 0.3558, 0.8135, 0.0604], ["O", "2i", 0.4908, 0.6437, 0.6332]], "relaxed_in": "r²SCAN+rVV10", "starting_structure": "a calculated one from the Materials Project"}, "ground_state": {"method": "r²SCAN+rVV10", "program": "dft", "energy_above_hull_meV_per_atom": 47, "magnetic_order": "none"}, "notes_on_the_results": {"notes": ["Every transition is moved up by 0.79 eV, which makes the least direct gap 4.75 eV, as in HSE06. The band gap in HSE06 is 4.56 eV, and without phonons nothing is absorbed between the two.", "The transition across r²SCAN+rVV10's least direct gap, at Γ, is weak: its Kane energy 2|p|²/m is 0.14 eV, as a mean over polarisations. The first transition at that point whose mean Kane energy is 1 eV or more lies 1.62 eV higher.", "Some polarisation reaches 1 per μm at 4.75 eV, and at 4.97 eV all of them do, a spread of 0.22 eV. The first polarisation lies at 42° from c and the last at 6° from a, 81° apart.", "Up to 12 eV, the mean ε₂, smoothed by 0.1 eV, has a peak of 2.4 at 7.5 eV.", "The onsets share the error of HSE06's gap. In our tests on crystals other than halides to which it gave 4 to 6 eV, HSE06 missed 14 measured band gaps by 0.4 eV on average, nearly always too narrow, and 28 edges of absorption by as much, either way.", "The remaining notes are on the crystal's structure and ground state.", "The crystal's relaxation moved far from the starting structure.", "The crystal's strongest bonds, judged by their lengths, formed layers before its relaxation, and now form a three-dimensional network.", "Another structure of this formula, one from the Materials Project in space group P2_1/c, lies 15 meV per atom below the crystal."]}, "run_times": {"this_property": ["HSE06 single point with band energies (21 atoms, 18 k-points, bands at 7 k-points): 32 s on 16 vCPUs (Intel Xeon).", "r²SCAN+rVV10 single point with independent-particle optics (21 atoms, 60 k-points, 140 bands, k·p interpolation between the k-points): 45 s on 16 vCPUs (Intel Xeon).", "r²SCAN+rVV10 single point with independent-particle optics (21 atoms, 60 k-points, 1 k-point for the optics, 38 empty bands): 30 s on 16 vCPUs (Intel Xeon).", "Together these used 29 vCPU-minutes."]}}